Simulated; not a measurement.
{"formula": "CsPb2GaCl8", "space_group": "P-1", "property": "relaxed structure and formation energy", "method": {"name": "r²SCAN+rVV10", "program": "dft"}, "notes": ["A learned potential took the relaxation's first steps, and DFT finished it. No distortion of lower symmetry was looked for, except any that an order of spins or orbitals brings, so the crystal may be unstable against one.", "The values with spin–orbit coupling rest on a further run, with no atom moved. All the others leave it out. In our tests on four compounds of Pb, formation energies lay 0.12 eV per atom below measured enthalpies on average without the coupling, and 0.03 below with it.", "The hull is built from a list of measured and predicted phases of these elements, in the same method. Most of those were relaxed by a learned potential and then loosely by DFT, which in a few left the potential's cell as it was.", "Without spin–orbit coupling, which lowers free atoms of Tl, Pb, Bi and Po, the cohesive energy is too high.", "A label such as Cl1 counts that element's sites, in the structure's order.", "The formation energy is relative to bcc Cs, fcc Pb, α-Ga and Cl₂ molecules.", "Our list of phases has no other structure of this formula, so none was compared.", "Without spin–orbit coupling, the gap in r²SCAN+rVV10 of a halide of Tl or Pb is typically about 10% too narrow.", "With spin–orbit coupling a gap in r²SCAN+rVV10 is usually too narrow, so it needn't be nearer the real one than the gap without."], "values": {"formation_energy_eV_per_atom": -1.583, "energy_above_hull_meV_per_atom": 72, "cohesive_energy_eV_per_atom": 3.29, "band_gap_eV": 3.63, "gap_is_direct": false, "least_direct_gap_eV": 3.8, "density_g_per_cm3": 4.34, "volume_Å3_per_atom": 28.7, "magnetic_order": "none", "formation_energy_with_spin_orbit_eV_per_atom": -1.531, "band_gap_with_spin_orbit_eV": 3.47, "least_direct_gap_with_spin_orbit_eV": 3.57, "dimensions_of_bonding": 3, "is_polar": false, "nearest_neighbours_Å": {"Ga–Cl": 2.35, "Pb–Cl": 2.74, "Cs–Cl": 3.47}, "neighbours": {"Cs": "12 Cl at 3.47 to 3.90 Å", "Pb": "7 Cl at 2.74 to 3.22 Å [1 more Cl at 3.77 Å]", "Ga": "6 Cl (2 at 2.35, 2 at 2.36 and 2 at 2.42 Å) [GaCl₆ octahedron]", "Cl1": "1 Ga at 2.42 Å, 1 Pb at 2.92 Å (Ga–Cl–Pb 88°) and 2 Cs at 3.66 and 3.90 Å", "Cl2 and Cl3": "1 Ga at 2.35 to 2.36 Å, 2 Pb at 3.03 to 3.22 Å and 1 Cs at 3.47 to 3.63 Å", "Cl4": "2 Pb at 2.74 and 2.80 Å (101° apart) and 2 Cs at 3.64 and 3.76 Å"}, "shortest_distances_of_other_pairs_Å": {"Pb–Ga": 3.72}, "lowest_mixture_of_other_formulas": [{"formula": "PbCl2", "space_group": "Pnma", "share_of_atoms": 0.5, "formation_energy_eV_per_atom": -1.464, "structure_is_from": "the Materials Project"}, {"formula": "CsGaCl4", "space_group": "Pnma", "share_of_atoms": 0.5, "formation_energy_eV_per_atom": -1.846, "structure_is_from": "the Materials Project"}], "energy_above_that_mixture_meV_per_atom": 72}, "structure": {"cell": {"a": 6.637, "b": 6.657, "c": 8.21, "alpha": 71.73, "beta": 90.7, "gamma": 91.13}, "sites": [["Cs", "1a", 0, 0, 0], ["Pb", "2i", 0.4669, 0.4633, 0.2659], ["Ga", "1g", 0, 0.5, 0.5], ["Cl", "2i", 0.0298, 0.4321, 0.229], ["Cl", "2i", 0.25, 0.7675, 0.4104], ["Cl", "2i", 0.2476, 0.2465, 0.6177], ["Cl", "2i", 0.4852, 0.7772, 0.9556]], "relaxed_in": "r²SCAN+rVV10", "before_relaxation": {"source": "a calculated one from the Alexandria database", "space_group": "P-1", "cell": {"a": 6.896, "b": 7.209, "c": 8.245, "alpha": 73.52, "beta": 88.76, "gamma": 88.83}, "sites": [["Cs", "1a", 0, 0, 0], ["Pb", "2i", 0.4635, 0.4746, 0.2627], ["Ga", "1g", 0, 0.5, 0.5], ["Cl", "2i", 0.0538, 0.437, 0.2282], ["Cl", "2i", 0.2398, 0.7453, 0.422], ["Cl", "2i", 0.2488, 0.2682, 0.6181], ["Cl", "2i", 0.4742, 0.7637, 0.9605]]}}, "notes_on_the_results": {"notes": ["Through its 7 Cl, Pb shares faces with 1 Pb and 1 Ga, and edges with 1 Pb and 1 Ga. Through its 6 Cl, Ga shares faces with 2 Pb, and edges with 2 Pb. That count leaves out Cs.", "No moments survive from a start with parallel spins.", "The band gap is indirect, from a point near k = (−0.47, 0.14, 0.44) to Γ. The least direct gap lies at Γ. Here k is in the reciprocal axes of the conventional cell."], "on_the_method": {"known_error": "On compounds with a large volume per atom in our tests, it missed measured formation enthalpies by 0.06 eV per atom and volumes by 1.7% on average. Its competing phases and elements may have used any of our builds. Put on one zero, their energies agreed within 0.13 meV per atom in nine of ten, but about one magnetic run in fifty ended in another state."}}, "run_times": {"relaxation_and_ground_state": ["The learned potential PET-MAD, first guess at the structure, which DFT may not use (12 atoms): 11 s on 4 vCPUs (Intel Xeon).", "r²SCAN+rVV10 single point, 2 runs (12 atoms): 7 s (24 k-points, spin-polarised) and 31 s (120 k-points) on 16 vCPUs (Intel Xeon).", "r²SCAN+rVV10 single point (12 atoms, 3×3×3 k-mesh): 13 s on 4 vCPUs (Intel Xeon).", "r²SCAN+rVV10 relaxation (12 atoms, 24 k-points, 9 steps): 27 s on 16 vCPUs (Intel Xeon).", "r²SCAN+rVV10 single point with band energies, 3 runs (12 atoms, 32 k-points): from 8 s (bands at 29 k-points) to 13 s (bands at 113 k-points) on 16 vCPUs (Intel Xeon), summing to 30 s.", "r²SCAN+rVV10+SOC single point with band energies, 2 runs (12 atoms, 3×3×3 k-mesh): 11 s (with a search for the band edges over many further k-points) and 15 s (bands at 14 k-points) on 16 vCPUs (Intel Xeon).", "Together these used 34 vCPU-minutes."]}}